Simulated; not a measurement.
{"formula": "Ga4Sb3As", "space_group": "I-42m", "property": "refractive index and optical absorption", "method": {"name": "r²SCAN+rVV10 by independent particles, moved to HSE06's gap, without excitons, local fields, phonons or spin–orbit coupling", "program": "dft", "known_error": "In our tests on 54 crystals with direct gaps over 1.2 eV, it missed the refractive index measured below the gap by 3% on average, while Abbe numbers were about a quarter too high, and absorption near the edge was often only half the measured."}, "notes": ["The remaining notes are on the crystal's structure and ground state.", "Without spin–orbit coupling, a narrow gap in r²SCAN+rVV10 of a compound of Sb, Te, Hg or Tl can be too wide as well as too narrow.", "With spin–orbit coupling a gap in r²SCAN+rVV10 is usually too narrow, so it needn't be nearer the real one than the gap without."], "caution": "Some of these results are doubtful; see the notes after them.", "values": {"refractive_index_at_long_wavelengths": 3.63, "electronic_permittivity": 13.2, "refractive_index_at_589_nm": 4.74, "refractive_index_at_589_nm_by_polarisation": {"across c": 4.74, "along c": 4.73}, "birefringence_at_long_wavelengths": 0.009, "birefringence_at_589_nm": 0.007, "abbe_number": null, "onset_of_direct_absorption_at_1_per_μm_eV": 0.95, "onset_above_band_gap_eV": 0.07, "onset_of_direct_absorption_at_10_per_μm_eV": 2.08, "direct_absorption_at_589_nm_per_μm": 11, "efficiency_of_an_ideal_solar_cell_0.5_μm_thick_by_direct_absorption_percent": 26.2}, "measured": ["Measured on GaAs0.25Sb0.75 (alloy): electronic permittivity 12.1 (film, 77 K, spectral thermal emittance)."], "structure": {"cell": {"a": 5.992, "c": 11.967}, "sites": [["Ga", "8i", 0.2371, 0.2371, 0.3794], ["Sb", "2a", 0, 0, 0], ["Sb", "4d", 0, 0.5, 0.25], ["As", "2b", 0, 0, 0.5]], "relaxed_in": "r²SCAN+rVV10", "starting_structure": "a calculated one from the Open Quantum Materials Database"}, "ground_state": {"method": "r²SCAN+rVV10", "program": "dft", "energy_above_hull_meV_per_atom": 15, "magnetic_order": "none"}, "notes_on_the_results": {"notes": ["Every transition is moved up by 0.36 eV, which makes the least direct gap 0.88 eV, as in HSE06. That is also its band gap.", "The transition across r²SCAN+rVV10's least direct gap, at Γ, is allowed: its Kane energy 2|p|²/m is 16 eV, as a mean over polarisations (16 across c and 17 along c). That is summed over the 3 transitions within about 0.03 eV of the lowest.", "The polarisations' onsets lie close together: their spread, from where one reaches 1 per μm to where all do, is 0.01 eV.", "Up to 8 eV, the mean ε₂, smoothed, has peaks of 15 at 2.5 eV and 27 at 4.4 eV.", "Light of 589 nm lies above the direct gap, so the index there is the real part of a complex one, which we haven't tested and which can change fast with the wavelength. The mean index doesn't rise from 656 nm to 486, where it is 4.33 and 4.16, so it has no Abbe number.", "Sunlight (AM1.5G) offers 52.1 mA/cm² above the band gap of 0.88 eV, of which a film 500 nm thick on a mirror, with no reflection at its front, absorbs 48.4. With only the radiative loss of a perfect absorber with that gap, a film's efficiency would be 26.2%.", "Spin–orbit coupling, which is left out, narrows the least direct gap by 0.22 eV, and may move the onsets by as much.", "The onsets share the error of HSE06's gap. In our tests on 27 semiconductors to which it gave under 1 eV, HSE06 missed the measured gap by 0.2 eV on average."]}, "run_times": {"this_property": ["HSE06 single point with band energies (8 atoms, 75 k-points, bands at 1 k-point): 47 s on 16 vCPUs (AMD EPYC).", "r²SCAN+rVV10 single point with independent-particle optics, 2 runs (8 atoms, 147 k-points): 20 s (1 k-point for the optics, 13 empty bands) and 3.0 min (40 empty bands) on 4 vCPUs (AMD EPYC).", "Together these used 26 vCPU-minutes."]}}